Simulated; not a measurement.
{"material": "amorphous Ga₀.₅Si₀.₅O₁.₀₇N₀.₄₆ on InSb", "family": "amorphous insulators on silicon, germanium and other cubic channels", "design": {"channel": "InSb", "host": "Si", "guest": "Ga", "share": 0.5, "nitrogen": 0.3}, "what": "band alignment of amorphous Ga₀.₅Si₀.₅O₁.₀₇N₀.₄₆ and InSb(001), as the mean of 10 stacks", "method": "A stack is periodic, with two abrupt interfaces on InSb(001), and has no native oxide, interlayer, hydrogen or fixed charge. Both of the channel's faces end in In. The insulator has just enough extra anions to take the electrons of the faces' cut bonds. The insulator was melted and quenched between the faces by the learned potential PET-MAD, with every mass set to 25 u, under restraints that keep the channel whole, its back bonds free of anions, the anions apart and the film unpolarised. Then r²SCAN relaxed it for up to about eight steps at one k-point, with the channel's inner planes held, and lined up the two sides by the potentials at their atoms. The insulator's edges are medians over 6 cells of the glass alone, which PET-MAD quenched and r²SCAN relaxed. They are from PBE0 with 1/ε∞ of exact exchange, in one snapshot of PET-MAD's zero-point and 300 K vibrations. The channel's edges are HSE06's at r²SCAN's lattice, with the valence edge raised as spin–orbit coupling raises r²SCAN's. The code is our DFT code, but for the channel's lattice and spin–orbit shift and the glass's ε∞, which are VASP's. The optical permittivity is from r²SCAN in VASP.", "check_against_measurements": {"summary": "This method failed its check, against internal photoemission from one group on 12 channels and photoemission from seven groups on silicon. Between channels, a change in the insulator's conduction edge over the channel's valence edge was 0.68 eV off (root mean square), where 0.5 was allowed and predicting no change gives 0.70. A change of insulator was 0.69 eV off for electrons, against 0.64, and 0.87 for holes, against 0.92. Without silica, both were about twice as far off as predicting no change. Against internal photoemission, the conduction edges of insulators other than silica lay 0.5 eV too low on silicon, on average, and 0.5 eV too high on germanium. Barriers for holes were 0.7 eV too high on average, and Al₂O₃'s and HfO₂'s on silicon 0.9 to 2.3 eV too high. Nine of the alloy channels weren't compared, SiGe among them. The channel's gap, which the barrier for electrons subtracts, is unchecked, as are the density, the permittivity and the bonds.", "properties": {}}, "caveats": ["The potential feels no long-range field, and it sets where the ions near the interface end up, and so the interface's dipole. Melting eight pairs again in r²SCAN moved their mean barriers by up to 0.7 eV, and the standard errors leave that out.", "A stack has a gap if r²SCAN gives it over 0.3 eV at its one k-point. The others are averaged in, and the mean is unsound if they are the majority.", "By our own rule, a cell is partly crystallised if its cations' strongest Bragg peak is over half a perfect crystal's. Glassy ones have 0.15 to 0.4 of it, and some lie between.", "The hybrid's gaps of these glasses can miss those of real films by about 2 eV either way. Silica's is 9.9 eV against a measured 8.9 (Afanas'ev and Stesmans, 2000)."], "caution": "Some of these results are doubtful; see the notes after them.", "percent_of_stacks_with_a_gap": 80.0, "channel_gap_ev": 0.017, "values": {"electron_barrier_ev": 2.907, "hole_barrier_ev": 2.369, "insulator_gap_ev": 5.293, "density_g_cm3": 3.483, "optical_permittivity": 3.015}, "standard_errors_of_sampling": {"electron_barrier_ev": 0.131, "hole_barrier_ev": 0.148, "insulator_gap_ev": 0.094, "density_g_cm3": 0.047, "optical_permittivity": 0.043}, "standard_deviation_between_stacks_ev": 0.392, "with_the_glass_edges_from": {"r2scan": {"electron_barrier_ev": 2.086, "hole_barrier_ev": 0.868}, "hse06": {"electron_barrier_ev": 2.427, "hole_barrier_ev": 1.521}, "dielectric_dependent_pbe0_at_rest": {"electron_barrier_ev": 3.051, "hole_barrier_ev": 2.357}}, "partly_crystallised_but_counted_with_the_rest": {"stacks": "0 of 10", "cells_of_the_glass": "0 of 6"}, "definitions": "The barrier for holes is the channel's valence edge less the insulator's, and that for electrons is the insulator's conduction edge less the channel's. By our own rule, the glass's valence edge passes over one filled level for every 20 anions, which in oxides usually puts it 0.2 to 0.7 eV under the highest, and with nitrogen can put it further. Its conduction edge passes over up to as many empty levels that are spread over fewer than ten atoms.", "notes_on_the_results": {"caveats": ["The channel has next to no gap in this calculation, and any that the real one has would lower the barrier for electrons."]}, "run_times": ["r²SCAN and HSE06 on the channel's crystal in our DFT code (8 atoms): 59 s on 16 vCPUs (AMD EPYC).", "melt, quench and vibrations of the glass with PET-MAD, 6 runs (126 atoms): 2,041 to 3,072 s each on 4 vCPUs (AMD EPYC).", "r²SCAN relaxation of the glass in our DFT code, 6 runs (126 atoms): 145 to 223 s each on 16 vCPUs (AMD EPYC).", "levels of the glass in our DFT code, once with HSE06 and twice with dielectric-dependent PBE0, 6 runs (126 atoms): 369 to 1,123 s each on 16 vCPUs (AMD EPYC, Intel Xeon).", "melt and quench of the insulator on the channel with PET-MAD, 10 runs (315 atoms): 824 to 2,307 s each on 16 vCPUs (AMD EPYC, Intel Xeon).", "r²SCAN relaxation of the stack in our DFT code, 10 runs (315 atoms): 440 to 1,023 s each on 16 vCPUs (AMD EPYC, Intel Xeon)."]}